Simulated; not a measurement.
{"formula": "InAsO4", "space_group": "I4_1/amd", "property": "band gap under pressure", "method": {"name": "r²SCAN, from cells of slightly less and more volume with the shape and atoms relaxed, at 0 K", "program": "dft", "known_error": "In our tests of r²SCAN on nine mostly stiff crystals without moments, the gap's dE/d ln V was on average 1.0 eV from the measured one and its dE/dP 7 meV per GPa, though a soft crystal's error per GPa can be many times that."}, "notes": ["The remaining notes are on the crystal's structure and ground state.", "The gap in r²SCAN is typically 20 to 30% too narrow, by our tests."], "values": {"gap_slope_with_pressure_meV_per_GPa": 56.9, "gap_slope_with_log_volume_eV": -8.23, "least_direct_gap_slope_with_log_volume_eV": -8.03, "hydrostatic_bulk_modulus_GPa": 145}, "structure": {"origin_choice": 2, "cell": {"a": 6.836, "c": 6.202}, "sites": [["In", "4a", 0, 0.75, 0.125], ["As", "4b", 0, 0.25, 0.375], ["O", "16h", 0, 0.0659, 0.1934]], "relaxed_in": "r²SCAN", "starting_structure": "a calculated one from the Alexandria database"}, "ground_state": {"method": "r²SCAN", "program": "dft", "energy_above_hull_meV_per_atom": 36, "band_gap_eV": 2.69, "magnetic_order": "none"}, "notes_on_the_results": {"notes": ["With 2% less and more volume (steps of 0.02 in ln V), and the shape and atoms relaxed, the pressure changes by +3.10 and −2.69 GPa, which is a bulk modulus of 145 GPa. Each 1% of volume changes a by 0.45% and c by 0.09%.", "The r²SCAN gap changes by +169 meV when squeezed and by −160 meV when stretched, so dE/d ln V is −8.23 eV and dE/dP is 56.9 meV per GPa.", "The least direct gap changes by +165 meV when squeezed and by −156 meV when stretched, so its dE/d ln V is −8.03 eV and its dE/dP is 55.5 meV per GPa.", "The remaining notes are on the crystal's structure and ground state.", "The crystal lies 36 meV per atom above another structure of this formula, one from our own calculations in space group Pbcn."]}, "run_times": {"this_property": ["r²SCAN relaxation in a fixed cell, 7 runs (12 atoms, 256 k-points): from 3 s to 13 s (both of those: 1 step) on 16 vCPUs, summing to 60 s.", "r²SCAN single point with band energies, 3 runs (12 atoms, 4×4×4 k-mesh): from 5 s (bands at 39 k-points) to 12 s (bands at 40 k-points) on 4 vCPUs, summing to 27 s.", "Together these used 18 vCPU-minutes."]}}